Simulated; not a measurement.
{"formula": "Li4AgCl5", "space_group": "P3m1", "property": "effective masses", "method": {"name": "r²SCAN without spin–orbit coupling or phonons, as the bare bands' conductivity masses, averaged over each edge's carriers at 300 K", "program": "The DFT code and BoltzTraP2 26.3.1", "known_error": "We have no test on bands as narrow as its holes', whose masses depend strongly on the functional, and whose real carriers often hop as small polarons, while in our tests the electrons' masses of 12 semiconductors were 8% off HSE06's."}, "notes": ["A carrier's mass is the harmonic mean over directions.", "The distance to the next band is the least at one k-point, among the states within 0.1 eV of the edge.", "A density-of-states mass gives the effective density of states at 300 K, and can lie under the conductivity mass where a band isn't parabolic.", "Spin–orbit coupling splits a degenerate valence top, and can make the holes' density-of-states mass lighter.", "Values are capped at 50 mₑ. A heavier mass is only rough, and the interpolation's noise can make it far too light.", "The remaining notes are on the crystal's structure and ground state.", "r²SCAN puts Cu's and Ag's filled d levels too high, so such a compound's gap is typically 1 to 2 eV too narrow, and can close."], "structure": {"cell": {"a": 3.926, "c": 32.395}, "sites": [["Li", "1a", 0, 0, 0], ["Li", "1a", 0, 0, 0.1915], ["Li", "1a", 0, 0, 0.3834], ["Li", "1a", 0, 0, 0.5752], ["Li", "1a", 0, 0, 0.7878], ["Li", "1b", "1/3", "2/3", 0.0956], ["Li", "1b", "1/3", "2/3", 0.2875], ["Li", "1b", "1/3", "2/3", 0.4793], ["Ag", "1b", "1/3", "2/3", 0.6762], ["Ag", "1b", "1/3", "2/3", 0.8883], ["Cl", "1a", 0, 0, 0.1188], ["Cl", "1a", 0, 0, 0.3106], ["Cl", "1a", 0, 0, 0.5025], ["Cl", "1a", 0, 0, 0.7146], ["Cl", "1a", 0, 0, 0.9269], ["Cl", "1b", "1/3", "2/3", 0.0229], ["Cl", "1b", "1/3", "2/3", 0.2147], ["Cl", "1b", "1/3", "2/3", 0.4065], ["Cl", "1b", "1/3", "2/3", 0.5977], ["Cl", "1b", "1/3", "2/3", 0.8099]], "relaxed_in": "r²SCAN", "starting_structure": "a calculated one from the Alexandria database"}, "values": {"electron_mass_mₑ": 0.85, "electron_masses_by_direction_mₑ": {"in the ab plane": 0.57, "along c": "over 50"}, "electron_density_of_states_mass_mₑ": 0.82, "effective_density_of_conduction_states_at_300_K_per_cm3": 1.9e+19, "conduction_bottom_at": "Γ", "distance_to_the_next_conduction_band_eV": 0.66, "hole_mass_mₑ": 4.4, "hole_masses_by_direction_mₑ": {"in the ab plane": 2.9, "along c": "over 50"}, "hole_density_of_states_mass_mₑ": 3.8, "effective_density_of_valence_states_at_300_K_per_cm3": 1.9e+20, "valence_top_at": "Γ", "distance_to_the_next_valence_band_eV": 0.0}, "ground_state": {"method": "r²SCAN", "program": "dft", "energy_above_hull_meV_per_atom": 16, "magnetic_order": "none"}, "notes_on_the_results": {"notes": ["Electrons, whose edge lies at Γ: 0.57 mₑ in the ab plane and over 67000 along c, with a harmonic mean of 0.85. Their density-of-states mass, with all bands and valleys, is 0.82 mₑ. At the edge's own wavevector, the next band lies 0.67 eV higher. Among the states within 0.1 eV of the edge, that vertical distance falls to about 0.66 eV.", "Holes, whose edge lies at Γ: 2.91 mₑ in the ab plane and over 100000 along c, with a harmonic mean of 4.36. Their density-of-states mass, with all bands and valleys, is 3.84 mₑ. Two bands meet at the edge, to within 5 meV."]}, "run_times": {"this_property": ["r²SCAN single point with band energies, 2 runs (20 atoms, 36 k-points): 17 s (bands at 2 k-points) and 25 s (bands at 19 k-points) on 4 vCPUs (Intel Xeon).", "r²SCAN single point with band energies, 4 runs (20 atoms, 36 k-points): from 22 s (bands at 37 k-points) to 57 s (bands at 320 k-points) on 16 vCPUs (Intel Xeon), summing to 2.5 min.", "BoltzTraP2, band interpolation and Boltzmann transport (20 atoms, 5 bands, 83 irreducible k-points): 4 s on 4 vCPUs (AMD EPYC).", "Together these used 42 vCPU-minutes."]}}